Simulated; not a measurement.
{"formula": "Ti5In4Ga", "space_group": "P4/mmm", "property": "relaxed structure and formation energy", "method": {"name": "r²SCAN", "program": "dft", "known_error": "On alloys and other crystals with few anions or none in our tests, it missed measured formation enthalpies by 0.05 eV per atom and volumes by 1.5% on average. Its competing phases and elements may have used any of our builds. Put on one zero, their energies agreed within 0.13 meV per atom in nine of ten, but about one magnetic run in fifty ended in another state."}, "notes": ["A learned potential took the relaxation's first steps, and DFT finished it. No distortion of lower symmetry was looked for, except any that an order of spins or orbitals brings, so the crystal may be unstable against one.", "The hull is built from a list of measured and predicted phases of these elements, in the same method. Most of those were relaxed by a learned potential and then loosely by DFT, which in a few left the potential's cell as it was.", "In our tests the cohesive energies of 22 transition metals missed by 0.4 eV per atom on average, and a compound carries its elements' errors in proportion.", "The states at the Fermi level are averaged over about 0.1 eV.", "A label such as Ti1 counts that element's sites, in the structure's order.", "The formation energy is relative to ω-Ti (lower in r²SCAN than its usual form), tetragonal In and α-Ga.", "Our list of phases has no other structure of this formula, so none was compared.", "r²SCAN can give a metal moments that are too large, or that the real one lacks, and can choose the wrong order."], "caution": "Some of these results are doubtful; see the notes after them.", "values": {"formation_energy_eV_per_atom": -0.311, "energy_above_hull_meV_per_atom": 15, "cohesive_energy_eV_per_atom": 3.9, "band_gap_eV": 0.0, "states_at_fermi_level_per_eV_per_atom": 0.52, "unenhanced_sommerfeld_coefficient_mJ_per_K2_per_mol_of_atoms": 1.22, "density_g_per_cm3": 6.93, "volume_Å3_per_atom": 18.42, "magnetic_order": "antiferromagnetic", "kind_of_order_is_decided_in_this_method": true, "net_moment_μB_per_formula_unit": 0.0, "dimensions_of_bonding": 3, "is_polar": false, "nearest_neighbours_Å": {"Ti–Ga": 2.77, "In–In": 2.94, "Ti–Ti": 2.94}, "neighbours": {"Ti1": "4 Ti at 2.94 Å and 8 In at 3.02 Å [cuboctahedron]", "Ti2": "4 Ti at 2.94 Å and 8 In (4 at 3.02 and 4 at 3.03 Å) [cuboctahedron]", "Ti3": "4 Ga at 2.77 Å, 4 Ti at 2.94 Å and 4 In at 3.04 Å [cuboctahedron]", "In1": "4 In at 2.94 Å and 8 Ti at 3.02 Å [cuboctahedron]", "In2": "4 In at 2.94 Å and 8 Ti (4 at 3.03 and 4 at 3.04 Å) [cuboctahedron]", "Ga": "8 Ti at 2.77 Å and 4 Ga at 2.94 Å [cuboctahedron]"}, "lowest_mixture_of_other_formulas": [{"formula": "TiIn", "space_group": "P4/mmm", "share_of_atoms": 0.578, "formation_energy_eV_per_atom": -0.263, "structure_is_from": "the Materials Project"}, {"formula": "Ti5Ga3", "space_group": "I4/mcm", "share_of_atoms": 0.267, "formation_energy_eV_per_atom": -0.507, "structure_is_from": "the Materials Project"}, {"formula": "Ti2In5", "space_group": "P4/mbm", "share_of_atoms": 0.156, "formation_energy_eV_per_atom": -0.251, "structure_is_from": "the Materials Project"}], "energy_above_that_mixture_meV_per_atom": 15}, "structure": {"cell": {"a": 2.944, "c": 21.255}, "sites": [["Ti", "1a", 0, 0, 0], ["Ti", "2g", 0, 0, 0.2063], ["Ti", "2g", 0, 0, 0.4142], ["In", "2h", 0.5, 0.5, 0.1031], ["In", "2h", 0.5, 0.5, 0.3101], ["Ga", "1d", 0.5, 0.5, 0.5]], "relaxed_in": "r²SCAN", "before_relaxation": {"source": "a calculated one from the Alexandria database", "space_group": "P4/mmm", "cell": {"a": 2.963, "c": 21.09}, "sites": [["Ti", "1a", 0, 0, 0], ["Ti", "2g", 0, 0, 0.2045], ["Ti", "2g", 0, 0, 0.4135], ["In", "2h", 0.5, 0.5, 0.1023], ["In", "2h", 0.5, 0.5, 0.3082], ["Ga", "1d", 0.5, 0.5, 0.5]]}}, "notes_on_the_results": {"notes": ["The relaxed crystal is itself among the listed phases, one from Alexandria.", "In its magnetic order, a distortion strains the crystal by up to 0.5%, which is averaged out in the structure that is given."]}, "run_times": {"relaxation_and_ground_state": ["The learned potential PET-MAD, first guess at the structure, which DFT may not use (10 atoms): 17 s on 4 vCPUs (AMD EPYC).", "r²SCAN single point, 9 runs (10 atoms): from 8 s (196 k-points, light settings) to 56 s (196 k-points, spin-polarised, light settings) on 4 vCPUs (AMD EPYC), summing to 3.9 min.", "r²SCAN single point, 14 runs (spin-polarised): from 14 s (20 atoms, 98 k-points, light settings) to 43 s (20 atoms, 288 k-points) on 16 vCPUs (AMD EPYC), summing to 5.9 min.", "r²SCAN relaxation, 6 runs (spin-polarised): from 16 s (10 atoms, 196 k-points, 5 steps) to 60 s (20 atoms, 98 k-points, 7 steps) on 16 vCPUs (AMD EPYC), summing to 3.9 min.", "r²SCAN single point (20 atoms, 98 k-points, spin-polarised, light settings): 2.3 min on 16 vCPUs (AMD EPYC).", "r²SCAN single point with band energies (20 atoms, 288 k-points, bands at 131 k-points, spin-polarised): 71 s on 16 vCPUs (AMD EPYC).", "Together these used 3.8 vCPU-hours."]}}